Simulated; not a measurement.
{"formula": "La3Zn2", "space_group": "P4/mmm", "property": "a calculation that gave no result", "of": {"calculation": "the spins' linear response", "settings": {"transition": "Néel", "functional": "r2SCAN"}}, "method": {"name": "the spins' linear response, for the crystal as relaxed in r²SCAN", "program": "dft"}, "notes": ["The remaining notes are on the crystal's structure and ground state.", "r²SCAN can give a metal moments that are too large, or that the real one lacks, and can choose the wrong order."], "structure": {"cell": {"a": 3.764, "c": 20.156}, "sites": [["La", "1a", 0, 0, 0], ["La", "1d", 0.5, 0.5, 0.5], ["La", "2g", 0, 0, 0.1849], ["La", "2g", 0, 0, 0.3685], ["Zn", "2h", 0.5, 0.5, 0.0922], ["Zn", "2h", 0.5, 0.5, 0.2791]], "relaxed_in": "r²SCAN", "starting_structure": "a calculated one from the Alexandria database"}, "ground_state": {"method": "r²SCAN", "program": "dft", "energy_above_hull_meV_per_atom": 6, "magnetic_order": "antiferromagnetic"}, "notes_on_the_results": {"notes": ["The calculation in r²SCAN gave no ordering temperature. The response couldn't be completed, as happens where a moment dies on the finer mesh or the state is unstable, so there are no values."]}, "run_times": {"this_calculation": ["r²SCAN single point (10 atoms, 50 k-points, spin-polarised, light settings): 30 s on 4 vCPUs (AMD EPYC).", "r²SCAN single point with exchange couplings, stopped by an error (10 atoms, 507 k-points, spin-polarised): 5.5 min on 16 vCPUs (AMD EPYC).", "Together these used 90 vCPU-minutes."]}}